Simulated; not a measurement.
{"formula": "Sc2O3", "space_group": "Ia-3", "property": "a dopant's or impurity's charge states, levels and formation energy", "of": {"defect": "Mo on Sc's site", "site": ["Sc", "8a", 0, 0, 0]}, "series": ["Guests on Sc's site in Sc2O3 (Ia-3)", "Mo on Sc's site in different crystals"], "results": {"r²SCAN": {"method": {"name": "r²SCAN supercell at one k-point, searched from several starting structures in PBEsol, corrected for its size, and set against HSE06's band edges, with the energies of the states that are stable or nearly so from a larger supercell of 160 atoms", "program": "VASP 6.6.1 for the supercells and the alignment of the band edges, and our DFT code for the host's permittivities, gap in HSE06 and competing phases, with our own scripts for the search, the relaxations and the size correction", "known_error": "As it's run here, against 33 measured levels of 4d and 5d metals on a site (21 in Si or Ge), this method was 0.18 eV off on average, or 14% of the gap (35% at worst), and mostly too high, where guessing mid-gap is 26% off. Any that it didn't find in the gap (5) count as at its edge. That passed our mark. The tests of the method as it's run here weren't blind: the calculation, and our rules for which values count, were refined after results on those cases had been seen, though nothing was fitted to them. Formation energies were checked only for 8 interstitial 3d metals in Si, and were 0.43 eV (16%) from measured ones on average, and mostly too low.", "formation_energies": "They are VASP's, all raised by 0.02 eV, which is our DFT code's difference from it on single points at a charge of +1, each with its own elements. That is because VASP's PAW files here are lighter."}, "values": {"host_band_gap_in_HSE06_eV": 5.69, "stable_charges": [3, 2, 1, 0, -1, -2], "transition_levels": [{"charges": "+3/+2", "above_valence_band_eV": 1.97, "below_conduction_band_eV": 3.72}, {"charges": "+2/+1", "above_valence_band_eV": 2.68, "below_conduction_band_eV": 3.01}, {"charges": "+1/0", "above_valence_band_eV": 3.23, "below_conduction_band_eV": 2.46}, {"charges": "0/-1", "above_valence_band_eV": 5.26, "below_conduction_band_eV": 0.43}, {"charges": "-1/-2", "above_valence_band_eV": 5.67, "below_conduction_band_eV": 0.03}], "formation_energy_with_fermi_level_at_valence_band_top_eV": {"+3": -7.34, "+2": -5.37, "+1": -2.69, "0": 0.54, "-1": 5.8, "-2": 11.46, "-3": 17.22}, "formation_energy_with_fermi_level_in_mid_gap_eV": 0.16, "growth_for_these_energies": {"favours_the_defect": "most", "chemical_potentials_from_elements_at_0_K_eV": {"Mo": 0.0, "Sc": -4.9}, "in_equilibrium_with": ["elemental Mo", "solid MoO₂ from the Materials Project"]}, "unpaired_electrons": {"+3": 0, "+2": 1, "+1": 2, "0": 3, "-1": 2, "-2": 1}, "capture_of_a_carrier": {"charge_before": 2, "captures": "electron", "zero_phonon_line_eV": 3.01, "relaxation_energy_eV": 0.88, "mean_phonon_energy_meV": 80, "huang_rhys_factor": 11.0, "classical_barrier_to_nonradiative_capture_eV": 1.28, "emission_peak_if_radiative_eV": 2.13, "emission_width_at_300_K_eV": 0.66}}, "bader_charges": {"method": "Bader's partition of r²SCAN's density in our DFT code, on VASP's structures and spins, in units of e. They are usually much smaller than formal charges.", "by_the_cell's_charge": {"+3": {"guest": 2.92, "atom_that_it_replaces": 2.1, "nearest_neighbours": [{"element": "O", "count": 6, "mean_charge": -1.25, "in_the_perfect_crystal": -1.4}]}, "+2": {"guest": 2.63, "atom_that_it_replaces": 2.1, "nearest_neighbours": [{"element": "O", "count": 6, "mean_charge": -1.3, "in_the_perfect_crystal": -1.4}]}, "+1": {"guest": 2.3, "atom_that_it_replaces": 2.1, "nearest_neighbours": [{"element": "O", "count": 6, "mean_charge": -1.33, "in_the_perfect_crystal": -1.4}]}, "0": {"guest": 1.9, "atom_that_it_replaces": 2.1, "nearest_neighbours": [{"element": "O", "count": 6, "mean_charge": -1.36, "in_the_perfect_crystal": -1.4}]}, "−1": {"guest": 1.55, "atom_that_it_replaces": 2.1, "nearest_neighbours": [{"element": "O", "count": 6, "mean_charge": -1.37, "in_the_perfect_crystal": -1.4}]}, "−2": {"guest": 1.22, "atom_that_it_replaces": 2.1, "nearest_neighbours": [{"element": "O", "count": 6, "mean_charge": -1.37, "in_the_perfect_crystal": -1.4}]}}}, "second_code": {"method": "Our DFT code repeated the stable states in r²SCAN as single points on VASP's structures and spins, with its own PAW files and its own energies of the elements. It then searched each for a lower electronic state, with the spin free and the atoms held. The structures, the band edges, any change in a larger supercell and any hydrogen-like estimate are taken from the first calculation, so those aren't checked.", "levels_above_valence_band": {"(+3/+2)": {"VASP_eV": 1.97, "dft_eV": 1.99, "difference_as_percent_of_the_gap": 0.3}, "(+2/+1)": {"VASP_eV": 2.68, "dft_eV": 2.67, "difference_as_percent_of_the_gap": -0.1}, "(+1/0)": {"VASP_eV": 3.23, "dft_eV": 3.2, "difference_as_percent_of_the_gap": -0.5}, "(0/−1)": {"VASP_eV": 5.26, "dft_eV": 5.25, "difference_as_percent_of_the_gap": -0.2}, "(−1/−2)": {"VASP_eV": 5.67, "dft_eV": 5.66, "difference_as_percent_of_the_gap": -0.2}}, "formation_energy_from_the_elements_in_mid_gap": {"VASP_eV": 5.04, "dft_eV": 5.06, "difference_as_percent": 0.4}, "search_by_charge": {"+3": "It found no state more than 0.05 eV lower.", "+2": "It found no state more than 0.05 eV lower.", "+1": "It found no state more than 0.05 eV lower.", "0": "It found no state more than 0.05 eV lower.", "−1": "It found no state more than 0.05 eV lower.", "−2": "It found no state more than 0.05 eV lower."}}, "g0w0": {"method": "Our DFT code ran G₀W₀ from r²SCAN, without spin–orbit coupling, on the host's own cell, with a k-mesh of 2×2×2, and on the defect's closed shells, with the supercell's 80 sites and one k-point. A closed shell's quasiparticle gives the level with the atoms held, and our own code corrects that for the cell's size, taking its charge as a point. VASP's energy of the relaxation that follows is added where an electron leaves, and subtracted where one arrives. A level that takes several electrons at once is the mean of its steps. These levels weren't converged in the cell's size or checked against measurements, and a d or f level can depend strongly on the functional from which G₀W₀ starts.", "host's_gap_eV": 6.34, "levels": {"(+3/+2)": {"r²SCAN's_level_as_percent_of_HSE06's_gap": 35, "G₀W₀'s_level_above_its_valence_band_eV": 1.98, "as_percent_of_its_gap": 31, "steps": [{"from_charge": 3, "to_charge": 2, "G₀W₀'s_level_with_the_atoms_held_eV": 2.92, "r²SCAN's_relaxation_energy_eV": 0.92, "change_in_a_larger_supercell_eV": -0.02}]}}}}, "HSE06": {"method": {"name": "HSE06 supercell at one k-point, with the atoms relaxed from where r²SCAN left them after a search in PBEsol, and also from where the other hybrid did, and corrected for its size, with r²SCAN's changes of energy in a larger supercell of 160 atoms", "program": "Our DFT code, after the semilocal runs in VASP 6.6.1, with our own scripts for the search, the relaxations and the size correction", "known_error": "As it's run here, against 33 measured levels of 4d and 5d metals on a site (21 in Si or Ge), this method was 0.12 eV off on average, or 10% of the gap (32% at worst), and mostly too high, where guessing mid-gap is 26% off. Any that it didn't find in the gap (6) count as at its edge. That passed our mark. The tests of the method as it's run here weren't blind: the calculation, and our rules for which values count, were refined after results on those cases had been seen, though nothing was fitted to them."}, "values": {"host_band_gap_eV": 5.71, "stable_charges": [3, 2, 1, 0, -1], "transition_levels": [{"charges": "+3/+2", "above_valence_band_eV": 1.82, "below_conduction_band_eV": 3.89}, {"charges": "+2/+1", "above_valence_band_eV": 2.54, "below_conduction_band_eV": 3.18}, {"charges": "+1/0", "above_valence_band_eV": 3.21, "below_conduction_band_eV": 2.5}, {"charges": "0/-1", "above_valence_band_eV": 5.49, "below_conduction_band_eV": 0.23}], "capture_of_a_carrier": {"charge_before": 2, "captures": "electron", "zero_phonon_line_eV": 3.18, "relaxation_energy_eV": 0.99, "mean_phonon_energy_meV": 84, "huang_rhys_factor": 11.9, "classical_barrier_to_nonradiative_capture_eV": 1.2, "emission_peak_if_radiative_eV": 2.18, "emission_width_at_300_K_eV": 0.71}}}, "DD-RSH-CAM": {"method": {"name": "DD-RSH-CAM supercell at one k-point, with the atoms relaxed from where r²SCAN left them after a search in PBEsol, and also from where the other hybrid did, and corrected for its size, with r²SCAN's changes of energy in a larger supercell of 160 atoms", "program": "Our DFT code, after the semilocal runs in VASP 6.6.1, with our own scripts for the search, the relaxations and the size correction", "known_error": "As it's run here, against 31 measured levels of 4d and 5d metals on a site (21 in Si or Ge), this method was 0.17 eV off on average, or 13% of the gap (32% at worst), and mostly too high, where guessing mid-gap is 25% off. Any that it didn't find in the gap (6) count as at its edge. That passed our mark. It gave no value for 2 more. The tests of the method as it's run here weren't blind: the calculation, and our rules for which values count, were refined after results on those cases had been seen, though nothing was fitted to them."}, "values": {"host_band_gap_eV": 7.28, "stable_charges": [3, 2, 1, 0, -1, -2, -3], "transition_levels": [{"charges": "+3/+2", "above_valence_band_eV": 2.32, "below_conduction_band_eV": 4.96}, {"charges": "+2/+1", "above_valence_band_eV": 3.09, "below_conduction_band_eV": 4.19}, {"charges": "+1/0", "above_valence_band_eV": 3.83, "below_conduction_band_eV": 3.45}, {"charges": "0/-1", "above_valence_band_eV": 6.53, "below_conduction_band_eV": 0.74}, {"charges": "-1/-2", "above_valence_band_eV": 7.0, "below_conduction_band_eV": 0.27}, {"charges": "-2/-3", "above_valence_band_eV": 7.03, "below_conduction_band_eV": 0.25}], "capture_of_a_carrier": {"charge_before": 0, "captures": "hole", "zero_phonon_line_eV": 3.83, "relaxation_energy_eV": 1.14, "mean_phonon_energy_meV": 76, "huang_rhys_factor": 15.0, "classical_barrier_to_nonradiative_capture_eV": 1.58, "emission_peak_if_radiative_eV": 2.69, "emission_width_at_300_K_eV": 0.73}}}}, "agreement": "The functionals r²SCAN, HSE06 and DD-RSH-CAM agree that this defect can turn positive (a donor level) or negative (an acceptor level), but not on its charges: in r²SCAN it is stable at a charge of +3, +2, +1, 0, −1 and −2; in HSE06 at +3, +2, +1, 0 and −1; in DD-RSH-CAM at +3, +2, +1, 0, −1, −2 and −3. A level counts here however deep it is, and needn't dope the crystal. Of the levels that can be compared, (0/−1) differs most: r²SCAN, HSE06 and DD-RSH-CAM put it 92%, 96% and 90% of the way up their gaps, and differ by 6% of the gap. These results aren't independent: the hybrids start from r²SCAN's structures and spins, or from each other's, and try no other charge, and r²SCAN takes HSE06's band edges.", "formation_energy_from_the_elements_in_mid_gap": {"about": "The guest comes from its element at 0 K, and any atom that it replaces returns to its own, so no compound limits their chemical potentials. The Fermi level is in the middle of HSE06's gap, and each method has its own lowest charge there. The elements have r²SCAN's structures and magnetic orders in each method, but for weak moments and moves worth under 0.05 eV, and any change that r²SCAN found in a larger supercell is added in each. Unless it's noted otherwise, the r²SCAN and rev-vdW-DF2 values are VASP's, shifted by our DFT code's difference from it on single points in r²SCAN. The HSE06 value comes from the same code and supercells as its levels, with no dispersion forces. The rev-vdW-DF2 value comes from single points in VASP on r²SCAN's structures and spins, at each charge within 0.5 eV of the lowest in r²SCAN. HSE06's and rev-vdW-DF2's formation energies haven't been checked against measurements. HSE06's value rests on elemental Mo and Sc, and a hybrid is poorly suited to a metal with partly filled d bands.", "r²SCAN": {"program": "VASP, shifted towards our DFT code", "charge": 1, "energy_eV": 5.06}, "HSE06": {"program": "our DFT code", "charge": 1, "energy_eV": 4.95, "by_charge_with_fermi_level_at_valence_band_top_eV": {"+3": -2.27, "+2": -0.44, "+1": 2.09, "0": 5.3, "−1": 10.79}}, "rev-vdW-DF2": {"program": "VASP, shifted towards our DFT code", "charge": 1, "energy_eV": 5.35}, "agreement": {"on_the_sign": "they agree", "spread_eV": 0.4, "spread_as_percent_of_the_mean_size": 8}}, "explaining_quantities": {"about": "These are for the first supercell, and the charges that came out stable, except those whose energy is only an estimate. Each functional relaxes from the last one's structure, and stops once it's predicted to gain under 8 meV more (16 in r²SCAN, after its first step), so distances may be a few hundredths of an Å off its own minimum, or still the last one's. One k-point can split bonds that should be equal, by as much as 6% for a soft centre in a narrow gap, and so a splitting of that size doesn't show a real distortion. A guest's move off its site may be false too. Orbitals are Kohn–Sham ones at the supercell's one k-point, which misses the band edges, and count from that functional's own valence-band top with no correction for the cell's charge, so they aren't transition levels. The nearest atoms needn't all be bonded.", "host_band_edges_on_r²SCAN's_structure_with_the_mean_potentials_aligned": {"r²SCAN": {"valence_band_top_eV": 0.0, "conduction_band_bottom_eV": 4.45}, "HSE06": {"valence_band_top_eV": -0.68, "conduction_band_bottom_eV": 5.02}}, "host_static_permittivity_in_r²SCAN_principal_values": [15.6, 15.6, 15.6], "r²SCAN": {"moments_and_shares": "within VASP's atomic spheres", "nearest_atoms_of_the_replaced_atom_Å": {"O": [2.12, 2.12, 2.12, 2.12, 2.12, 2.12]}, "by_charge": {"+3": {"nearest_atoms_Å": {"O": [1.92, 1.92, 1.92, 1.92, 1.92, 1.93]}, "guest_off_its_site_Å": 0.01, "largest_move_of_a_host_atom_Å": 0.23, "the_cell's_moment_μB": 0, "highest_filled_orbital": {"eV": -0.17, "percent_on_the_guest": 0}, "lowest_empty_orbital": {"eV": 2.11, "percent_on_the_guest": 70}}, "+2": {"no_atom_moved_in_this_functional": true, "nearest_atoms_Å": {"O": [1.99, 1.99, 1.99, 1.99, 1.99, 1.99]}, "guest_off_its_site_Å": 0.0, "largest_move_of_a_host_atom_Å": 0.14, "the_cell's_moment_μB": 1, "moment_on_the_guest_μB": 0.82, "highest_filled_orbital": {"eV": 1.69, "percent_on_the_guest": 69}, "lowest_empty_orbital": {"eV": 2.52, "percent_on_the_guest": 73}}, "+1": {"nearest_atoms_Å": {"O": [2.04, 2.04, 2.04, 2.04, 2.08, 2.08]}, "guest_off_its_site_Å": 0.0, "largest_move_of_a_host_atom_Å": 0.09, "the_cell's_moment_μB": 2, "moment_on_the_guest_μB": 1.67, "highest_filled_orbital": {"eV": 2.22, "percent_on_the_guest": 74}, "lowest_empty_orbital": {"eV": 2.8, "percent_on_the_guest": 76}}, "0": {"nearest_atoms_Å": {"O": [2.13, 2.13, 2.13, 2.13, 2.13, 2.13]}, "guest_off_its_site_Å": 0.0, "largest_move_of_a_host_atom_Å": 0.03, "the_cell's_moment_μB": 3, "moment_on_the_guest_μB": 2.48, "highest_filled_orbital": {"eV": 2.53, "percent_on_the_guest": 77}, "lowest_empty_orbital": {"eV": 4.65, "percent_on_the_guest": 11}}, "-1": {"nearest_atoms_Å": {"O": [2.15, 2.15, 2.15, 2.2, 2.2, 2.2]}, "guest_off_its_site_Å": 0.18, "largest_move_of_a_host_atom_Å": 0.13, "the_cell's_moment_μB": 2, "moment_on_the_guest_μB": 1.97, "highest_filled_orbital": {"eV": 3.91, "percent_on_the_guest": 52}, "lowest_empty_orbital": {"eV": 4.72, "percent_on_the_guest": 0}}, "-2": {"nearest_atoms_Å": {"O": [2.18, 2.18, 2.18, 2.18, 2.27, 2.3]}, "guest_off_its_site_Å": 0.31, "largest_move_of_a_host_atom_Å": 0.32, "the_cell's_moment_μB": 1, "moment_on_the_guest_μB": 1.27, "highest_filled_orbital": {"eV": 4.2, "percent_on_the_guest": 58}, "lowest_empty_orbital": {"eV": 4.75, "percent_on_the_guest": 1}}}}, "HSE06": {"moments_and_shares": "Hirshfeld's and Voronoi's, in our DFT code", "nearest_atoms_of_the_replaced_atom_Å": {"O": [2.12, 2.12, 2.12, 2.12, 2.12, 2.12]}, "by_charge": {"+3": {"nearest_atoms_Å": {"O": [1.91, 1.91, 1.91, 1.91, 1.91, 1.91]}, "guest_off_its_site_Å": 0.0, "largest_move_of_a_host_atom_Å": 0.24, "the_cell's_moment_μB": 0, "highest_filled_orbital": {"eV": -0.18, "percent_on_the_guest": 0}, "lowest_empty_orbital": {"eV": 3.28, "percent_on_the_guest": 60}}, "+2": {"nearest_atoms_Å": {"O": [1.97, 1.97, 1.97, 1.97, 1.97, 1.97]}, "guest_off_its_site_Å": 0.0, "largest_move_of_a_host_atom_Å": 0.16, "the_cell's_moment_μB": 1, "moment_on_the_guest_μB": 0.78, "highest_filled_orbital": {"eV": 1.51, "percent_on_the_guest": 57}, "lowest_empty_orbital": {"eV": 3.74, "percent_on_the_guest": 62}}, "+1": {"nearest_atoms_Å": {"O": [2.02, 2.02, 2.02, 2.02, 2.09, 2.09]}, "guest_off_its_site_Å": 0.0, "largest_move_of_a_host_atom_Å": 0.1, "the_cell's_moment_μB": 2, "moment_on_the_guest_μB": 1.59, "highest_filled_orbital": {"eV": 2.09, "percent_on_the_guest": 62}, "lowest_empty_orbital": {"eV": 4.18, "percent_on_the_guest": 64}}, "0": {"nearest_atoms_Å": {"O": [2.13, 2.13, 2.13, 2.13, 2.13, 2.13]}, "guest_off_its_site_Å": 0.0, "largest_move_of_a_host_atom_Å": 0.02, "the_cell's_moment_μB": 3, "moment_on_the_guest_μB": 2.4, "highest_filled_orbital": {"eV": 2.53, "percent_on_the_guest": 66}, "lowest_empty_orbital": {"eV": 5.91, "percent_on_the_guest": 8}}, "-1": {"nearest_atoms_Å": {"O": [2.15, 2.15, 2.15, 2.2, 2.2, 2.2]}, "guest_off_its_site_Å": 0.15, "largest_move_of_a_host_atom_Å": 0.13, "the_cell's_moment_μB": 2, "moment_on_the_guest_μB": 1.84, "highest_filled_orbital": {"eV": 4.52, "percent_on_the_guest": 46}, "lowest_empty_orbital": {"eV": 5.99, "percent_on_the_guest": 0}}}}, "DD-RSH-CAM": {"moments_and_shares": "Hirshfeld's and Voronoi's, in our DFT code", "nearest_atoms_of_the_replaced_atom_Å": {"O": [2.12, 2.12, 2.12, 2.12, 2.12, 2.12]}, "by_charge": {"+3": {"nearest_atoms_Å": {"O": [1.9, 1.9, 1.9, 1.91, 1.91, 1.91]}, "guest_off_its_site_Å": 0.0, "largest_move_of_a_host_atom_Å": 0.25, "the_cell's_moment_μB": 0, "highest_filled_orbital": {"eV": -0.19, "percent_on_the_guest": 0}, "lowest_empty_orbital": {"eV": 4.45, "percent_on_the_guest": 61}}, "+2": {"nearest_atoms_Å": {"O": [1.96, 1.96, 1.96, 1.96, 1.96, 1.97]}, "guest_off_its_site_Å": 0.0, "largest_move_of_a_host_atom_Å": 0.17, "the_cell's_moment_μB": 1, "moment_on_the_guest_μB": 0.8, "highest_filled_orbital": {"eV": 1.3, "percent_on_the_guest": 55}, "lowest_empty_orbital": {"eV": 5.04, "percent_on_the_guest": 63}}, "+1": {"nearest_atoms_Å": {"O": [2.01, 2.01, 2.02, 2.02, 2.08, 2.08]}, "guest_off_its_site_Å": 0.0, "largest_move_of_a_host_atom_Å": 0.11, "the_cell's_moment_μB": 2, "moment_on_the_guest_μB": 1.63, "highest_filled_orbital": {"eV": 1.94, "percent_on_the_guest": 61}, "lowest_empty_orbital": {"eV": 5.55, "percent_on_the_guest": 65}}, "0": {"nearest_atoms_Å": {"O": [2.13, 2.13, 2.13, 2.13, 2.13, 2.13]}, "guest_off_its_site_Å": 0.0, "largest_move_of_a_host_atom_Å": 0.02, "the_cell's_moment_μB": 3, "moment_on_the_guest_μB": 2.46, "highest_filled_orbital": {"eV": 2.42, "percent_on_the_guest": 66}, "lowest_empty_orbital": {"eV": 7.45, "percent_on_the_guest": 14}}, "-1": {"nearest_atoms_Å": {"O": [2.16, 2.16, 2.16, 2.2, 2.2, 2.2]}, "guest_off_its_site_Å": 0.14, "largest_move_of_a_host_atom_Å": 0.13, "the_cell's_moment_μB": 2, "moment_on_the_guest_μB": 1.92, "highest_filled_orbital": {"eV": 5.13, "percent_on_the_guest": 46}, "lowest_empty_orbital": {"eV": 7.55, "percent_on_the_guest": 0}}, "-2": {"nearest_atoms_Å": {"O": [2.2, 2.2, 2.22, 2.23, 2.27, 2.3]}, "guest_off_its_site_Å": 0.21, "largest_move_of_a_host_atom_Å": 0.26, "the_cell's_moment_μB": 1, "moment_on_the_guest_μB": 1.4, "highest_filled_orbital": {"eV": 5.16, "percent_on_the_guest": 63}, "lowest_empty_orbital": {"eV": 7.57, "percent_on_the_guest": 1}}, "-3": {"nearest_atoms_Å": {"O": [2.25, 2.25, 2.26, 2.35, 2.37, 2.37]}, "guest_off_its_site_Å": 0.37, "largest_move_of_a_host_atom_Å": 0.32, "the_cell's_moment_μB": 0, "highest_filled_orbital": {"eV": 4.68, "percent_on_the_guest": 68}, "lowest_empty_orbital": {"eV": 7.56, "percent_on_the_guest": 6}}}}}, "structure": {"host": {"relaxed_in": "r²SCAN", "relaxed_by": "our DFT code", "cell": {"a": 9.834}, "sites": [["Sc", "8a", 0, 0, 0], ["Sc", "24d", 0.2859, 0, 0.25], ["O", "48e", 0.0955, 0.1415, 0.6312]], "starting_structure": "a measured one from the Crystallography Open Database"}, "defect_in_r²SCAN": {"supercell_vectors_Å": [[0.0, 0.0, -9.834], [0.0, 9.834, 0.0], [9.834, 0.0, 0.0]], "the_16_nearest_atoms_from_the_guest_by_charge_Å": {"+3": [["O", -0.75, 1.29, 1.21], ["O", 1.29, 1.2, -0.76], ["O", -1.21, 0.75, -1.29], ["O", 1.21, -0.76, 1.29], ["O", -1.29, -1.21, 0.76], ["O", 0.76, -1.3, -1.21], ["Sc", -2.5, 2.13, 0.0], ["Sc", -2.13, 0.0, 2.5], ["Sc", 0.0, 2.5, -2.13], ["Sc", 0.0, -2.51, 2.13], ["Sc", 2.13, 0.0, -2.51], ["Sc", 2.51, -2.14, 0.0], ["Sc", 2.5, 2.83, 0.05], ["Sc", 0.05, 2.49, 2.84], ["Sc", 2.84, 0.05, 2.49], ["Sc", -2.84, -0.06, -2.5]], "+2": [["O", 1.32, 1.23, -0.83], ["O", 0.83, -1.32, -1.23], ["O", -0.83, 1.32, 1.23], ["O", -1.23, 0.83, -1.32], ["O", 1.23, -0.83, 1.32], ["O", -1.32, -1.23, 0.83], ["Sc", 0.0, 2.49, -2.12], ["Sc", 2.12, 0.0, -2.49], ["Sc", 2.49, -2.12, 0.0], ["Sc", -2.12, 0.0, 2.49], ["Sc", -2.49, 2.12, 0.0], ["Sc", 0.0, -2.49, 2.12], ["Sc", 2.83, 0.04, 2.48], ["Sc", -2.83, -0.04, -2.48], ["Sc", 2.48, 2.83, 0.04], ["Sc", 0.04, 2.48, 2.83]], "+1": [["O", 1.36, 1.24, -0.87], ["O", -1.27, 0.88, -1.33], ["O", 1.27, -0.88, 1.33], ["O", -1.36, -1.24, 0.88], ["O", -0.92, 1.37, 1.27], ["O", 0.92, -1.37, -1.27], ["Sc", 0.01, -2.46, 2.1], ["Sc", -0.01, 2.47, -2.1], ["Sc", -2.11, 0.01, 2.48], ["Sc", 2.12, -0.01, -2.48], ["Sc", -2.48, 2.13, 0.01], ["Sc", 2.49, -2.13, -0.01], ["Sc", 0.01, 2.47, 2.81], ["Sc", -0.01, -2.47, -2.81], ["Sc", 2.46, 2.82, 0.02], ["Sc", -2.46, -2.82, -0.02]], "0": [["O", -0.96, 1.4, 1.29], ["O", -1.4, -1.29, 0.96], ["O", 0.96, -1.4, -1.29], ["O", -1.29, 0.96, -1.4], ["O", 1.4, 1.29, -0.96], ["O", 1.29, -0.96, 1.4], ["Sc", 2.11, 0.0, -2.47], ["Sc", -2.11, 0.0, 2.47], ["Sc", -2.46, 2.11, 0.0], ["Sc", 0.0, -2.47, 2.11], ["Sc", 2.47, -2.11, 0.0], ["Sc", 0.0, 2.47, -2.11], ["Sc", -2.81, 0.0, -2.46], ["Sc", -2.46, -2.81, 0.0], ["Sc", 2.81, 0.0, 2.46], ["Sc", 2.46, 2.81, 0.0]], "-1": [["O", -1.16, 1.35, 1.2], ["O", 1.2, -1.16, 1.35], ["O", 1.35, 1.2, -1.16], ["O", 0.87, -1.49, -1.37], ["O", -1.49, -1.37, 0.87], ["O", -1.37, 0.88, -1.49], ["Sc", -2.22, -0.1, 2.35], ["Sc", 2.36, -2.22, -0.1], ["Sc", -0.1, 2.36, -2.22], ["Sc", 2.02, -0.11, -2.58], ["Sc", -2.58, 2.02, -0.11], ["Sc", -0.12, -2.58, 2.02], ["Sc", 2.29, 2.66, -0.05], ["Sc", 2.66, -0.05, 2.29], ["Sc", -0.05, 2.29, 2.66], ["O", 0.8, 3.48, 1.19]], "-2": [["O", -1.23, 1.47, 1.03], ["O", 1.28, -1.25, 1.24], ["O", -1.48, -1.45, 0.67], ["O", 1.35, 1.15, -1.27], ["O", -1.37, 0.81, -1.62], ["O", 0.86, -1.52, -1.5], ["Sc", -2.13, -0.12, 2.15], ["Sc", -0.1, -2.61, 1.86], ["Sc", 0.02, 2.15, 2.46], ["Sc", 2.35, -2.26, -0.25], ["Sc", -0.09, 2.29, -2.35], ["Sc", -2.59, 1.98, -0.31], ["Sc", 2.01, -0.16, -2.69], ["Sc", 2.69, -0.1, 2.15], ["Sc", 2.29, 2.59, -0.18], ["O", 1.26, 0.71, 3.39]]}}}, "notes": {"on all the methods": ["Charges from +3 to −3 were calculated, in a supercell of 80 atoms whose images lie 9.8 Å apart. There, at one mean-value k-point, away from Γ, VASP relaxed 95 defect structures with PBEsol, and then, with r²SCAN, the best at each charge that the defect held. A relaxation stops, often at its first step in the second functional, once it is predicted to gain under 4 meV more in the first or 8 meV in the second (16 after its first step), and that gain is counted. One that runs out of steps may have up to 50 meV left. The size correction (after Kumagai and Oba) uses a static permittivity of 15.6. Of the structures in PBEsol, 28 began from random distortions on the reported site, at charges of +3, +2, +1, 0, −1, −2 and −3. Where PBEsol left other forms near the best there, the lowest few were relaxed in r²SCAN too. Last, one in PBEsol began from the best structure of a nearby charge. That stage found no clearly lower state that is counted. Since the first supercell's size can decide between close structures, one more of them, at a charge of −3, was relaxed in r²SCAN in a larger one too. No clearly lower state came of that. Each of two sites of Sc had its own search through the charges. The numbers here are for the site Sc1, on which the defect costs least in r²SCAN, to within 0.05 eV, at a charge of 0.", "The levels on the other site are only for information, and are from r²SCAN's energies in the first supercell, counted from HSE06's valence-band top. On Sc2 it costs as much in mid-gap, and has (+3/+2) at 2.29 eV; (+2/+1) at 2.75 eV; (+1/0) at 3.66 eV; (0/−1) at 5.07 eV; (−1/−2) at 5.30 eV; (−2/−3) at 5.50 eV.", "Only the nearest neighbours are listed, so longer bonds may be left out.", "An element's sites are numbered in the order in which the structure lists them.", "Every value leaves out spin–orbit coupling, which in r²SCAN hardly changes the host's gap.", "The host was relaxed with its symmetry kept. On a coarser k-mesh that both codes took, VASP's gap with the supercell's PAW files differs from our DFT code's in HSE06 by −0.010 eV (−0.2%), and in DD-RSH-CAM by +0.015 eV (+0.2%).", "DD-RSH-CAM's share of exact exchange comes from the electronic permittivity in r²SCAN, and wasn't made self-consistent. Fitted to the screening in the random-phase approximation on r²SCAN's bands, its inverse range is 1.45 Å⁻¹.", "The search can still miss a lower structure. In 91 settled defects of a random sample, twelve further random starting structures at each charge that they held lowered the least energy at some Fermi level by over 0.1 eV in 11, in r²SCAN's first supercell. The median of those falls was 0.4 eV (17% of the gap), and the largest 1.9 eV. Counting unstable charges too, 27 of 424 states fell by over 0.1 eV. This record's values include no such further random structures.", "To scale any error here, 0.1 eV is 1.8% of this crystal's gap in HSE06. The tests and other runs of ours that the methods' notes cite mostly used earlier builds of the programs."], "on r²SCAN": ["Aligned by the mean electrostatic potential, HSE06's valence-band top lies 0.68 eV below r²SCAN's, and its conduction-band bottom 0.57 eV above r²SCAN's, whose gap is 4.45 eV with the supercell's settings. Unless it is said below, a deep level stays put while those edges move, so its depth changes by that edge's shift.", "With r²SCAN, VASP also relaxed the states that are stable or nearly so in a larger supercell, of 160 atoms whose images lie 13.9 Å apart, and corrected them likewise. That changed their energies by +0.05 eV at +3, +0.03 eV at +2, 0.00 eV at +1, +0.01 eV at 0, +0.01 eV at −1, +0.03 eV at −2 and +0.06 eV at −3. The results include those changes, while the structures and the relaxation that follows a capture are the first cell's. Any other charge takes the change of the nearest one that was repeated. Counting from the valence-band top, the first cell alone gave (+3/+2) at 1.99 eV; (+2/+1) at 2.71 eV; (+1/0) at 3.23 eV; (0/−1) at 5.25 eV; (−1/−2) at 5.65 eV.", "At a charge of +3, it has 6 O at 1.92 Å, where Sc had 6 O at 2.12 Å. At a charge of +2, with one unpaired electron and 87% of the atoms' spin on one Mo, it has 6 O at 1.99 Å, where Sc had 6 O at 2.12 Å. At a charge of +1, with two unpaired electrons and 89% of the atoms' spin on one Mo, it has 6 O at 2.04 to 2.08 Å, where Sc had 6 O at 2.12 Å. At a charge of 0, with three unpaired electrons and 89% of the atoms' spin on one Mo, it has 6 O at 2.13 Å, where Sc had 6 O at 2.12 Å. At a charge of −1, with two unpaired electrons and 85% of the atoms' spin on one Mo, it has 6 O at 2.15 to 2.20 Å, where Sc had 6 O at 2.12 Å.", "At a charge of +2 the defect can capture an electron from the conduction-band bottom, which frees 3.01 eV. The atoms then move, by 1.1 amu^½ Å in mass-weighted distance, and give 0.88 eV to phonons, so the emission peaks at 2.13 eV. Of that relaxation, 0.32 eV is the correction for the cell's size, mostly for the ions' polarisation beyond it. The motion and its forces are only those within the cell. By the forces that set off that motion, the phonons' mean energy is 80 meV, and so the Huang–Rhys factor is 11. That makes the band 0.63 eV wide at half its height in the cold, and 0.66 eV at 300 K. The two states' parabolas cross 1.3 eV up, which is the classical barrier to capture without light. Any error in HSE06's gap passes into these energies. Stiff modes rule the phonons' mean energy, so the Huang–Rhys factor is a lower bound. This isn't the light of a transition within Mo's own d or f shells, which wasn't calculated. In our tests of an earlier version of this method in GaN, emission peaks were 0.15 to 0.9 eV too low, or 4 to 26% of its gap.", "Where Mo has a partly filled d or f shell, its levels are less sure, since r²SCAN misplaces such a shell. That near the conduction-band bottom, and at so high a charge, (−1/−2) may not lie in the gap at all, given the error of the correction for the cell's size.", "O₂ is taken as no richer than at 1000 K and 1 bar, and all else is at 0 K. With the Fermi level less than 2.69 eV above the valence-band top its energy is below zero, so it would form until it had pushed the Fermi level back.", "At a charge of −3, where it isn't stable, the last carriers may be the band's own, which only so small a cell holds near the defect. The level (0/−1) lies inside r²SCAN's own conduction band, and would leave the gap if it moved with that edge to HSE06's. The level (−1/−2) lies inside r²SCAN's own conduction band, and would leave the gap if it moved with that edge to HSE06's. Its structure at a charge of −2 isn't described here, and may differ by bonds that are broken or made. HSE06 often makes so wide a gap too narrow, by a few tenths of an eV or, in the widest, by over 2 eV, so levels may lie further from one edge or both than is given, and one just inside the true gap may be missed. The edges' error also passes into the formation energies of charged states, and of those with a shallow or localised carrier.", "The chemical potentials rest on energies at 0 K in r²SCAN, by our DFT code, of the elements, the host and any competing phases, each relaxed within its symmetry and searched for lower magnetic states in small cells. Those phases were picked from lists of known and predicted crystals by earlier calculations and learned potentials' estimates, so one may have been missed. Unmeasured cells that seem to be only the host with a little of the guest weren't counted."], "on HSE06": ["Our DFT code then relaxed the perfect cell and eight of the defect's structures in HSE06, on the same lattice. The perfect cell's atoms moved by up to 0.01 Å, which gained 0.01 eV, and the defect's structures were given the same moves beforehand. The valence-band top and the gap of 5.71 eV are HSE06's by our DFT code for the crystal's own cell, whose atoms were relaxed likewise, but on a k-mesh and with its symmetry kept. That widened the gap by 0.02 eV.", "At each structure's end our DFT code searched for a lower electronic state, with the net spin free. The atoms were held in that search, so it can miss a state that is lower only once they have moved. For the states that count it found none more than 0.03 eV lower.", "At a charge of −3 the defect was also relaxed from the structure and spin that it has in DD-RSH-CAM, which gave the state that counts, whose gain on relaxing is from there.", "With r²SCAN, VASP also relaxed the states that are stable or nearly so in a larger supercell, of 160 atoms whose images lie 13.9 Å apart, and corrected them likewise. That changed their energies by +0.05 eV at +3, +0.03 eV at +2, 0.00 eV at +1, +0.01 eV at 0, +0.01 eV at −1, +0.03 eV at −2 and +0.06 eV at −3. HSE06 wasn't run in that cell, and its energies at those charges are given the same changes. Any other charge takes the change of the nearest one that was repeated.", "As the Fermi level rises through the gap, the defect's charge goes from +3 to +2, then +1, then 0, then −1. (+3/+2) lies 1.82 eV above the valence-band top and 3.89 eV below the conduction-band bottom. (+2/+1) lies 2.54 eV above the valence-band top and 3.18 eV below the conduction-band bottom. (+1/0) lies 3.21 eV above the valence-band top and 2.50 eV below the conduction-band bottom. (0/−1) lies 5.49 eV above the valence-band top and 0.23 eV below the conduction-band bottom.", "Counting from the valence-band top, the study from r²SCAN's energies, in HSE06's gap of 5.69 eV on r²SCAN's structure, has (+3/+2) at 1.97 eV; (+2/+1) at 2.68 eV; (+1/0) at 3.23 eV; (0/−1) at 5.26 eV; (−1/−2) at 5.67 eV.", "At a charge of +3, it has 6 O at 1.91 Å, where Sc had 6 O at 2.12 Å. At a charge of +2, with one unpaired electron and 78% of the atoms' spin on one Mo, it has 6 O at 1.97 Å, where Sc had 6 O at 2.12 Å. At a charge of +1, with two unpaired electrons and 80% of the atoms' spin on one Mo, it has 6 O at 2.02 to 2.09 Å, where Sc had 6 O at 2.12 Å. At a charge of 0, with three unpaired electrons and 80% of the atoms' spin on one Mo, it has 6 O at 2.13 Å, where Sc had 6 O at 2.12 Å. At a charge of −1, with two unpaired electrons and 77% of the atoms' spin on one Mo, it has 6 O at 2.15 to 2.20 Å, where Sc had 6 O at 2.12 Å.", "The defect's own relaxation in HSE06 gained 0.03 eV at +3, 0.02 eV at +2, 0.02 eV at +1, 0.00 eV at 0, 0.02 eV at −1, 0.04 eV at −2 and 0.03 eV at −3.", "At a charge of +2 the defect can capture an electron from the conduction-band bottom, which frees 3.18 eV. The atoms then move, by 1.1 amu^½ Å in mass-weighted distance, and give 0.99 eV to phonons, so the emission peaks at 2.18 eV. Of that relaxation, 0.33 eV is the correction for the cell's size, mostly for the ions' polarisation beyond it. The motion and its forces are only those within the cell. By the forces that set off that motion, the phonons' mean energy is 84 meV, and so the Huang–Rhys factor is 12. That makes the band 0.68 eV wide at half its height in the cold, and 0.71 eV at 300 K. The two states' parabolas cross 1.2 eV up, which is the classical barrier to capture without light. Any error in HSE06's gap passes into these energies. Stiff modes rule the phonons' mean energy, so the Huang–Rhys factor is a lower bound. This isn't the light of a transition within Mo's own d or f shells, which wasn't calculated. This hybrid's light, as it's calculated here, wasn't checked against measurement.", "Where Mo has a partly filled d or f shell, its levels are less sure, since its starting structures and spins come from semilocal functionals, and a hybrid too can misplace such a shell.", "HSE06 often makes so wide a gap too narrow, by a few tenths of an eV or, in the widest, by over 2 eV, so levels may lie further from one edge or both than is given, and one just inside the true gap may be missed."], "on DD-RSH-CAM": ["Our DFT code then relaxed the perfect cell and eight of the defect's structures in DD-RSH-CAM, on the same lattice. The perfect cell's atoms moved by up to 0.01 Å, which gained 0.05 eV, and the defect's structures were given the same moves beforehand. The valence-band top and the gap of 7.28 eV are DD-RSH-CAM's by our DFT code for the crystal's own cell, whose atoms were relaxed likewise, but on a k-mesh and with its symmetry kept. That widened the gap by 0.05 eV. DD-RSH-CAM's share of exact exchange falls from 100% at short range to 24% at long range, which is the inverse of the crystal's electronic permittivity, and is half way between at 0.3 Å.", "At each structure's end our DFT code searched for a lower electronic state, with the net spin free. The atoms were held in that search, so it can miss a state that is lower only once they have moved. For the states that count it found none more than 0.03 eV lower.", "At a charge of −3 the defect was also relaxed from the structure and spin that it has in HSE06, which gave no clearly lower state that it holds tightly.", "With r²SCAN, VASP also relaxed the states that are stable or nearly so in a larger supercell, of 160 atoms whose images lie 13.9 Å apart, and corrected them likewise. That changed their energies by +0.05 eV at +3, +0.03 eV at +2, 0.00 eV at +1, +0.01 eV at 0, +0.01 eV at −1, +0.03 eV at −2 and +0.06 eV at −3. DD-RSH-CAM wasn't run in that cell, and its energies at those charges are given the same changes. Any other charge takes the change of the nearest one that was repeated.", "As the Fermi level rises through the gap, the defect's charge goes from +3 to +2, then +1, then 0, then −1, then −2, then −3. (+3/+2) lies 2.32 eV above the valence-band top and 4.96 eV below the conduction-band bottom. (+2/+1) lies 3.09 eV above the valence-band top and 4.19 eV below the conduction-band bottom. (+1/0) lies 3.83 eV above the valence-band top and 3.45 eV below the conduction-band bottom. (0/−1) lies 6.53 eV above the valence-band top and 0.74 eV below the conduction-band bottom. (−1/−2) lies 7.00 eV above the valence-band top and 0.27 eV below the conduction-band bottom. (−2/−3) lies 7.03 eV above the valence-band top and 0.25 eV below the conduction-band bottom.", "Counting from the valence-band top, the study from r²SCAN's energies, in HSE06's gap of 5.7 eV, has (+3/+2) at 1.97 eV; (+2/+1) at 2.68 eV; (+1/0) at 3.23 eV; (0/−1) at 5.26 eV; (−1/−2) at 5.67 eV. That puts (+3/+2) 3.72 eV, (+2/+1) 3.01 eV, (+1/0) 2.46 eV, (0/−1) 0.44 eV and (−1/−2) 0.03 eV below HSE06's conduction-band bottom.", "At a charge of +3, it has 6 O at 1.91 Å, where Sc had 6 O at 2.12 Å. At a charge of +2, with one unpaired electron and 80% of the atoms' spin on one Mo, it has 6 O at 1.96 Å, where Sc had 6 O at 2.12 Å. At a charge of +1, with two unpaired electrons and 82% of the atoms' spin on one Mo, it has 6 O at 2.01 to 2.08 Å, where Sc had 6 O at 2.12 Å. At a charge of 0, with three unpaired electrons and 82% of the atoms' spin on one Mo, it has 6 O at 2.13 Å, where Sc had 6 O at 2.12 Å. At a charge of −1, with two unpaired electrons and 78% of the atoms' spin on one Mo, it has 6 O at 2.16 to 2.20 Å, where Sc had 6 O at 2.12 Å.", "The defect's own relaxation in DD-RSH-CAM gained 0.08 eV at +3, 0.05 eV at +2, 0.03 eV at +1, 0.01 eV at 0, 0.03 eV at −1, 0.12 eV at −2 and 0.26 eV at −3.", "At a charge of 0 the defect can capture a hole from the valence-band top, which frees 3.83 eV. The atoms then move, by 1.3 amu^½ Å in mass-weighted distance, and give 1.14 eV to phonons, so the emission peaks at 2.69 eV. Of that relaxation, 0.36 eV is the correction for the cell's size, mostly for the ions' polarisation beyond it. The motion and its forces are only those within the cell. By the forces that set off that motion, the phonons' mean energy is 76 meV, and so the Huang–Rhys factor is 15. That makes the band 0.69 eV wide at half its height in the cold, and 0.73 eV at 300 K. The two states' parabolas cross 1.6 eV up, which is the classical barrier to capture without light. Any error in DD-RSH-CAM's gap passes into these energies. Stiff modes rule the phonons' mean energy, so the Huang–Rhys factor is a lower bound. This isn't the light of a transition within Mo's own d or f shells, which wasn't calculated. This hybrid's light, as it's calculated here, wasn't checked against measurement.", "Where Mo has a partly filled d or f shell, its levels are less sure, since its starting structures and spins come from semilocal functionals, and a hybrid too can misplace such a shell. That near the conduction-band bottom, and at so high a charge, (−1/−2) and (−2/−3) may not lie in the gap at all, given the error of the correction for the cell's size.", "The charge −2 is stable by only 0.02 eV, which is within this method's error, so it may not be stable at all. In our tests on oxides of Zn, Cd or main-group metals, DD-RSH-CAM's gap was usually wider than the measured one, in nine of them by 0.7 eV on average. So this gap may be too wide, and levels may lie nearer one edge or both than is given."]}, "run_times": ["HSE06 single point, with a search for lower states, in our DFT code (80 atoms): 18 s on one H200.", "HSE06 relaxation, with a search for lower states, in our DFT code (80 atoms): 15 s on one H200.", "HSE06 band edges of the host in our DFT code (40 atoms): 44 s on 16 vCPUs (AMD EPYC).", "HSE06 relaxation of the host's own cell in our DFT code (40 atoms): 368 s on 8 vCPUs (Intel Xeon).", "HSE06 band edges of the host in our DFT code (40 atoms): 79 s on 8 vCPUs (AMD EPYC).", "HSE06 relaxation, with a search for lower states, in our DFT code, 8 runs (80 atoms): 938 to 5,593 s each on 8 vCPUs (AMD EPYC, Intel Xeon).", "DD-RSH-CAM single point, with a search for lower states, in our DFT code, 2 runs (80 atoms): 509 to 3,491 s each on 8 vCPUs (AMD EPYC, Intel Xeon).", "DD-RSH-CAM relaxation, with a search for lower states, in our DFT code, 9 runs (80 atoms): 453 to 9,685 s each on 8 vCPUs (AMD EPYC, Intel Xeon).", "DD-RSH-CAM band edges of the host in our DFT code, 2 runs (40 atoms): 67 to 193 s each on 16 vCPUs (AMD EPYC, Intel Xeon).", "DD-RSH-CAM relaxation of the host's own cell in our DFT code (40 atoms): 847 s on 8 vCPUs (Intel Xeon).", "HSE06 single point, with a search for lower states, in our DFT code (80 atoms): 2,403 s on 8 vCPUs (Intel Xeon).", "HSE06 single point of a reference in our DFT code, 2 runs (1 to 2 atoms): 21 to 34 s each on 8 vCPUs (AMD EPYC).", "r²SCAN single point, with a search for lower states, in our DFT code, 7 runs (80 atoms): 55 to 264 s each on 8 vCPUs (AMD EPYC, Intel Xeon).", "r²SCAN single point of a reference in our DFT code, 2 runs (1 to 2 atoms): 4 to 11 s each on 8 vCPUs (AMD EPYC).", "G₀W₀ of the host in our DFT code (40 atoms): 17 s on 16 vCPUs (AMD EPYC).", "G₀W₀ of a doped supercell in our DFT code (80 atoms): 157 s on 16 vCPUs (Intel Xeon)."]}